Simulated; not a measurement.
{"formula": "FeCo4Ni4", "space_group": "I4/mmm", "property": "magnetocrystalline anisotropy and orbital moments", "method": {"name": "r²SCAN with spin–orbit coupling, in the projected form, by second variation, summed by tetrahedra, without the spins' canting", "program": "dft", "known_error": "On 20 ferromagnetic metals in our tests, given their measured structures and orders, it had the measured easy direction for 16 and the anisotropy constant within a factor of two for 10, but another order can reverse its sign. r²SCAN has no unique form for spins that can tilt. On 60 random magnets with small cells, in the DFT code but with smearing, older PAW data and coarser k-meshes, the spin–orbit part in its multicollinear form, which we trust less, differed from the projected form's by a median of 21%, and had the other sign for 6."}, "notes": ["The anisotropy field is 2K/M, the magnetic hardness is √(K/μ₀M²), and the bound on the energy product is for a coercivity as large as that field.", "The anisotropy is for 0 K, and includes the dipolar energy. We haven't tested the orbital moments against measurements.", "The remaining notes are on the crystal's structure and ground state.", "r²SCAN puts the magnetic metals Cr, Fe and Co too low in energy beside many of their compounds, so one that has been made can seem unstable, most of all where that element is among its competing phases.", "r²SCAN can give a metal moments that are too large, or that the real one lacks, and can choose the wrong order."], "structure": {"cell": {"a": 7.382, "c": 3.543}, "sites": [["Fe", "2a", 0, 0, 0], ["Co", "8h", 0.3311, 0.3311, 0], ["Ni", "8i", 0.3342, 0, 0]], "relaxed_in": "r²SCAN", "starting_structure": "a calculated one from the Alexandria database"}, "values": {"anisotropy_constant_MJ_per_m3": 1.01, "anisotropy_energy_meV_per_magnetic_atom": 0.068, "easy_axis": "c", "direction_is_clear_of_the_k_point_error": true, "anisotropy_field_T": 1.6, "magnetic_hardness_parameter": 0.73, "bound_on_the_energy_product_kJ_per_m3": 472, "spin_magnetisation_T": 1.54, "orbital_moments_μB": {"spins along c": {"Fe": 0.053, "Co": 0.082, "Ni": 0.046}, "spins along a": {"Fe": 0.054, "Co": 0.077, "Ni": 0.044}}}, "ground_state": {"method": "r²SCAN", "program": "dft", "energy_above_hull_meV_per_atom": 51, "magnetic_order": "ferromagnetic"}, "notes_on_the_results": {"notes": ["Spin–orbit coupling is added to the collinear state by second variation. In r²SCAN the spin moments within atomic spheres are Fe 2.98, Co 1.96, Ni 0.70 μB. The magnetic atoms are taken to be those of Fe, Co and Ni.", "The easy axis is c. Spins at right angles to it, along a, cost 0.068 meV per magnetic atom more, so K = 1.01 MJ/m³, to within about 0.06 from the k-points and how they are summed.", "In meV per magnetic atom, the energy along a less that along c is made of +0.068 from spin–orbit coupling in second variation with smearing, −0.006 from removing the smearing and +0.006 from the dipolar fields between the atoms (without a sample's shape). Half the change in each element's spin–orbit energy is Fe +0.004, Co +0.033, Ni +0.029. That splits what two elements cause together equally between them, and would add up to the first part if second order were exact.", "Orbital moments are means over a site's atoms, projected on orthogonalised (Löwdin) atomic orbitals, in second variation, and positive where parallel to the atom's spin.", "The dipolar part is summed over the spin density of the run without spin–orbit coupling. It leaves out each atom's field on itself, taking an atom to be all the points that lie nearest to it.", "In its projected form, r²SCAN sees the spin density only along the direction that is being tested, so a tilt of the spins away from that direction has no exchange field. Symmetry lets the spins cant when they lie along some of these directions. The projected form leaves out the energy of that canting, which can exceed the whole anisotropy, and reverse its sign.", "The finest k-mesh has 3,000 points. The directions' energies are summed on it by tetrahedra, which have no smearing but converge more slowly with the k-mesh. The density, the spin and orbital moments and the elements' shares have a Gaussian smearing of 0.1 eV. The PAW data and the cutoff, of 561 eV, are the defaults of the DFT code."]}, "run_times": {"this_property": ["r²SCAN single point (9 atoms, 375 k-points, spin-polarised): 17 s on 4 vCPUs (Intel Xeon).", "NumPy and SciPy, dipolar sum over the spin density: 4 s on 4 vCPUs (Intel Xeon).", "r²SCAN single point with force-theorem magnetic anisotropy, continued from the converged state (9 atoms, 375 k-points, 3,000-point k-mesh for the non-self-consistent bands, spin-polarised): 2.5 min on 4 vCPUs (Intel Xeon).", "Together these used 11 vCPU-minutes."]}}